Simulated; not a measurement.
{"formula": "K2Ca(CO3)2", "space_group": "R-3m", "property": "relaxed structure and ground state", "method": {"name": "PBE+D3", "program": "dft", "in_general": "The crystal is relaxed with density functional theory in a plane-wave PAW code, using PBE+D3, with spin. That is PBE, a GGA functional, with the D3(BJ) correction for dispersion forces. DFT starts from a learned potential's guess (PET-MAD or PET-OMat) where that lies near the starting structure, and from the starting structure too where the guess goes far. A few collinear magnetic orders are tried wherever a moment survives, and the relaxation keeps the starting symmetry unless such an order lowers it. All this is at 0 K, for perfectly ordered crystals, without zero-point energy, spin–orbit coupling or a Hubbard U."}, "structure": {"cell": {"a": 5.404, "c": 18.083}, "sites": [["K", "6c", 0, 0, 0.2102], ["Ca", "3a", 0, 0, 0], ["C", "6c", 0, 0, 0.4119], ["O", "18h", 0.1384, 0.8616, 0.5876]], "relaxed_in": "PBE+D3", "starting_structure": "a measured one from the Crystallography Open Database", "before_relaxation": {"space_group": "R-3m", "cell": {"a": 5.382, "c": 18.156}, "sites": [["K", "6c", 0, 0, 0.2093], ["Ca", "3a", 0, 0, 0], ["C", "6c", 0, 0, 0.4117], ["O", "18h", 0.1378, 0.8622, 0.5875]]}}, "values": {"volume_Å3_per_atom": 13.86, "density_g_per_cm3": 2.6, "formation_energy_eV_per_atom": -2.092, "band_gap_eV": 4.54, "least_direct_gap_eV": 4.54, "magnetic_order": "none"}, "measured": ["Measured at an unlisted temperature: a = 5.382 Å and c = 18.156 Å (Effenberger and Langhof, Acta Crystallographica C, 1984; COD 9016684). The relaxed volume is 0.4% larger. In the measured cell, the relaxed fractional coordinates put every atom within 0.02 Å of its measured place."], "notes_on_the_results": {"notes": ["Relaxed K₂Ca(CO₃)₂: space group R-3m, 11 atoms in the primitive cell, 13.86 Å³ per atom, 2.60 g/cm³", "Neighbours: K has 9 O (6 at 2.83 and 3 at 2.99 Å), 4 C (3 at 3.22 and 1 at 3.65 Å) and 3 K at 3.49 Å [3 more C at 3.92 Å]. Ca has 6 O at 2.32 Å [CaO₆ octahedron, angles 86 to 94°]. C has 3 O at 1.30 Å and 4 K (3 at 3.22 and 1 at 3.65 Å). O has 1 C at 1.30 Å, 1 Ca at 2.32 Å and 3 K (2 at 2.83 and 1 at 2.99 Å). The shortest K–Ca distance is 3.80 Å.", "Formation energy: −2.092 eV per atom, from bcc K (space group Im-3m), fcc Ca (space group Fm-3m), graphite (space group P6_3/mmc) and O₂ molecules.", "Magnetism: no moments survive from a start with parallel spins.", "Band gap (PBE+D3): 4.54 eV, direct, at Γ."]}, "run_times": {"this_calculation": ["PBE+D3 single point, 2 runs (11 atoms): 4 s (108 k-points, spin-polarised) and 4 s (245 k-points) on 4 vCPUs (AMD EPYC).", "PBE+D3 relaxation (11 atoms, 108 k-points, 7 steps): 5 s on 4 vCPUs (AMD EPYC).", "PBE+D3 single point with band energies, 2 runs (11 atoms, 108 k-points): 3 s (bands at 13 k-points) and 5 s (bands at 60 k-points) on 4 vCPUs (AMD EPYC).", "s-dftd3, D3 dispersion energies at several volumes (11 atoms): 1 s on 4 vCPUs (AMD EPYC).", "Together these used 88 vCPU-seconds."]}}